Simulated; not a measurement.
{"formula": "NiSe2Br", "space_group": "C2/m", "property": "plasma frequency and Fermi velocity", "method": {"name": "r²SCAN+rVV10", "program": "The DFT code and BoltzTraP2 26.3.1", "known_error": "In our tests on 28 metals, its plasma frequencies missed the measured ones by 13% in the median and were mostly too high, most of all in the magnets Fe and FeSn, at 1.7 and 2.6 times the measured."}, "notes": ["BoltzTraP2 interpolated the bands from 1640 irreducible k-points. The sums over the Fermi surface are at 300 K, without spin–orbit coupling. The plasma frequency is Drude's, unscreened. All electrons are taken to have one mean free path λ, which isn't calculated. Correlations that make electrons heavier are left out."], "values": {"plasma_frequency_eV": 2.07, "rms_fermi_velocity_1e5_m_per_s": 3.02, "resistivity_times_mean_free_path_1e-16_ohm_m2": 37.0, "lowest_plasma_frequency_eV": 0.7, "highest_plasma_frequency_eV": 2.79, "resistivity_times_mean_free_path_along_best_axis_1e-16_ohm_m2": 20.3, "resistivity_times_mean_free_path_along_worst_axis_1e-16_ohm_m2": 204}, "structure": {"cell": {"a": 12.481, "b": 3.518, "c": 9.785, "beta": 123.22}, "sites": [["Ni", "4i", 0.2245, 0, 0.1338], ["Se", "4i", 0.1429, 0, 0.856], ["Se", "4i", 0.4077, 0, 0.8644], ["Br", "4i", 0.3315, 0, 0.4204]], "relaxed_in": "r²SCAN+rVV10", "starting_structure": "a calculated one from the Open Quantum Materials Database"}, "ground_state": {"method": "r²SCAN+rVV10", "program": "dft", "energy_above_hull_meV_per_atom": 97, "magnetic_order": "none"}, "notes_on_the_results": {"notes": ["The plasma frequency is 2.79 eV along b, 2.13 along a and 0.70 normal to the ab plane, with a root mean square of 2.07. On their own k-mesh, these sums have 0.40 states per eV and atom at the Fermi level.", "The resistivity times λ is 20.3 × 10⁻¹⁶ Ω m² along b, 37.2 along a and 204 normal to the ab plane, with a harmonic mean of 37.0.", "The remaining notes are on the crystal's structure and ground state.", "The crystal's relaxation began in space group P-1 with 8 atoms in the primitive cell, and ended within 0.03 Å of the higher symmetry of space group C2/m."]}, "run_times": {"this_property": ["r²SCAN+rVV10 single point with band energies, 6 runs (8 atoms, 264 k-points): from 8 s (bands at 228 k-points) to 31 s (bands at 631 k-points) on 16 vCPUs, summing to 1.8 min.", "BoltzTraP2, band interpolation and Boltzmann transport, 3 runs (8 atoms, 6 bands): from 3 s (228 irreducible k-points) to 10 s (1,640 irreducible k-points) on 4 vCPUs (Intel Xeon), summing to 17 s.", "Together these used 30 vCPU-minutes."]}}